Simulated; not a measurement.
{"formula": "Cs2KPu3O12", "space_group": "R-3m", "property": "effective masses", "method": {"name": "r²SCAN without spin–orbit coupling or phonons, as the bare bands' conductivity masses, averaged over each edge's carriers at 300 K", "program": "The DFT code and BoltzTraP2 26.3.1"}, "notes": ["A carrier's mass is the harmonic mean over directions.", "The distance to the next band is the least at one k-point, among the states within 0.1 eV of the edge.", "The masses are averaged over magnetic domains.", "A density-of-states mass is that of one band with both spins which would hold as many carriers.", "The moments are held in their order, which a real crystal may have lost at 300 K. Another order, even of nearly the same energy, can halve or double a heavy mass.", "Values are capped at 50 mₑ. A heavier mass is only rough, and the interpolation's noise can make it far too light.", "In reality an actinide's 5f bands are much changed by spin–orbit coupling and by correlation, which are left out, so the figures for any edge that is made of them are only a rough guide.", "Coordinates of k are in the reciprocal axes of the conventional cell.", "The remaining notes are on the crystal's structure and ground state.", "A partly filled 5f shell has several states in r²SCAN, and a calculation can end in one that is up to 0.1 eV per atom above the lowest, with another gap and another ranking of the magnetic orders.", "r²SCAN puts the filled 5f levels of plutonium too high and the empty ones too low, so the real gap may be much wider than r²SCAN's, as it was by 1.5 to 2 eV in our tests of three dioxides.", "With spin–orbit coupling a gap in r²SCAN is usually too narrow, so it needn't be nearer the real one than the gap without.", "r²SCAN can choose the wrong magnetic order, or give one to a crystal that really has none."], "caution": "Some of these results are doubtful; see the notes after them.", "values": {"electron_mass_mₑ": 2.2, "electron_masses_by_direction_mₑ": {"in the ab plane": 1.5, "along c": "over 50"}, "electron_density_of_states_mass_mₑ": 3.2, "effective_density_of_conduction_states_at_300_K_per_cm3": 1.4e+20, "conduction_bottom_at": "Γ", "distance_to_the_next_conduction_band_of_its_spin_eV": 0.22, "distance_to_the_conduction_bottom_of_the_other_spin_eV": 0.05, "hole_mass_mₑ": 7.5, "hole_masses_by_direction_mₑ": {"in the ab plane": 6.2, "along c": 13}, "hole_density_of_states_mass_mₑ": 4.3, "effective_density_of_valence_states_at_300_K_per_cm3": 2.2e+20, "valence_top_at": "zone-boundary point k = (0, 0, 1.5)", "distance_to_the_next_valence_band_of_its_spin_eV": 0.16, "distance_to_the_valence_top_of_the_other_spin_eV": 0.09}, "structure": {"cell": {"a": 7.978, "c": 18.128}, "sites": [["Cs", "6c", 0, 0, 0.3937], ["K", "3a", 0, 0, 0], ["Pu", "9d", 0.5, 0, 0.5], ["O", "18h", 0.1273, 0.8727, 0.1504], ["O", "18h", 0.1447, 0.8553, 0.7357]], "relaxed_in": "r²SCAN", "starting_structure": "a calculated one from the Alexandria database"}, "ground_state": {"method": "r²SCAN", "program": "dft", "energy_above_hull_meV_per_atom": 23, "magnetic_order": "ferrimagnetic", "kind_of_order_is_decided_in_this_method": false}, "notes_on_the_results": {"notes": ["Electrons, whose edge lies at Γ: 1.46 mₑ in the ab plane and 13000 along c, with a harmonic mean of 2.19. Their density-of-states mass, that of one band with both spins which would hold as many carriers as all their valleys do, is 3.16 mₑ. At the edge's own wavevector, the next band of its spin lies 0.36 eV higher. Among the states within 0.1 eV of the edge, that vertical distance falls to about 0.22 eV. The other spin's edge lies about 0.05 eV higher.", "HSE06 puts the valence top near k = (0.33, 0.33, 0), so the holes' masses may differ from these.", "The gap of these bands, 1.17 eV, is well under HSE06's, 2.46, so their edges may be other states than the real ones, or have other shapes.", "The remaining notes are on the crystal's structure and ground state.", "The ground state's moments on plutonium are the spins alone, without the orbital moments that spin–orbit coupling brings. The real moments on plutonium, and their order, may be quite different, or they may vanish.", "The magnetic order is undecided, since the lowest states are too close to rank with confidence."], "on_the_method": {"known_error": "We have no test on magnets or on bands as narrow as its holes', whose masses depend strongly on the functional, and whose real carriers often hop as small polarons."}}, "run_times": {"this_property": ["r²SCAN single point with band energies, 6 runs (18 atoms, 128 k-points, spin-polarised): from 49 s (bands at 1 k-point) to 2.1 min (bands at 66 k-points) on 16 vCPUs (Intel Xeon), summing to 9.7 min.", "BoltzTraP2, band interpolation and Boltzmann transport (18 atoms, 15 bands, 382 irreducible k-points): 8 s on 4 vCPUs (AMD EPYC).", "Together these used 2.6 vCPU-hours."]}}